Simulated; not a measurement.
{"fragment": "CF", "formula": "CF", "face": "Pt(111)", "about": "Part of a network of reactions for the thermal atomic layer deposition of Pt on itself. The slab was cut from the crystal at rev-vdW-DF2's lattice (a = 3.954 Å), and is 6.8 Å thick, with its lowest 50% of atoms held. In rev-vdW-DF2's tests of this slab with Cl, CO and an adatom, a finer k-mesh than the energies' moved an energy of adsorption by up to 0.02 eV (1.5%), a wider cell (where the site was the same) by 0.03 eV (1.7%), and more held layers by 0.04 eV (2.7%), where the percentages are of those energies' mean size.", "method": "Plane-wave PAW DFT. rev-vdW-DF2 made the structures and vibrations, from starts that learned potentials proposed, and r²SCAN+rVV10, optB88-vdW and RPBE are single points on those structures. optB88-vdW is close kin to rev-vdW-DF2, so their agreement shows little, and RPBE has no dispersion, so it binds large fragments too weakly. A star marks what is adsorbed. Each fragment is alone in its cell on a clean face, where a film that grows is crowded and rough. Energies are electronic, with no zero-point energy unless they say so. The slab is Pt76, with its lowest 38 atoms held, in a cell of 1.29 nm² by 22.5 Å, with a dipole correction. Its k-mesh is 2×2 shifted for structures and 3×3 shifted for energies, which are extrapolated from a Gaussian smearing of 0.2 eV. Each energy had a search for lower electronic states. rev-vdW-DF2's also tested for a magnet, and the other methods have spin only where it found one. Free molecules and solids were relaxed in rev-vdW-DF2 too, in cells and meshes of their own, and each method has one cutoff for them and the slab. Atoms count as bonded within 1.22 times the sum of their covalent radii plus 0.1 Å, and hollows of different stacking aren't told apart. Wavenumbers are with the slab held still, so by the reduced mass the stretch of a bond to one of its atoms is too low, by up to about half where that atom is much the lighter.", "search": "The learned potential PET-MAD relaxed 40 starts, which were made by docking it at random sites. It then tried 16 changes to the lowest. Another learned potential relaxed 48 more starts. DFT relaxed 2 of the proposed structures.", "known_errors": ["Against 9 binding energies of H, O and small molecules on Ru, Rh and Ir, derived from measurements, the mean absolute error was 0.33 eV (29% of the mean size) in rev-vdW-DF2, 0.49 (43%) in r²SCAN+rVV10, 0.33 (29%) in optB88-vdW and 0.29 (25%) in RPBE. In rev-vdW-DF2, all of them were too strong. RPBE's error is mostly that of NH₃ and two alkanes, which it binds too weakly or not at all. In rev-vdW-DF2, 7 differences between them of over 0.2 eV (0.61 on average) were 25% off, and 100% had the right sign. So rev-vdW-DF2 missed our pass mark (0.2 eV and 25%, with differences under 50% off and 85% right in sign). Trends between faces are barely tested. No measured case had a halogen, a precursor or a large ligand, or was on Mo or a compound.", "A random 75 early fragments were searched again, about three times as hard and from another seed. In rev-vdW-DF2 that found a state over 0.1 eV lower (3% of a mean formation energy) in 6 of them, by at most 0.8 eV. The larger ones among them had had about 50 to 65 starts on PET-MAD, where later ones have 112."], "formation_energy_eV": {"reaction": "CH4(g) + HF(g) → CF* + 2.5 H2(g)", "rev-vdW-DF2": 1.14, "r²SCAN+rVV10": 1.09, "optB88-vdW": 1.19, "RPBE": 1.68, "range": "0.59 eV, 46% of their mean size (0.10 eV without RPBE)", "signs": "agree"}, "in_rev-vdW-DF2": {"bonded": "C to 3 Pt", "bonds_to_the_slab_Å": {"C1–Pt(s)": [2.0, 2.0, 2.0]}, "own_bonds_Å": {"C1–F2": 1.33}, "bader_charge_e": -0.16, "bader_charges_e": {"C1": 0.44, "F2": -0.61}, "work_function_eV": {"clean": 5.95, "with_it": 5.94}, "d_band_centre_of_the_bonded_atoms_when_clean_eV": -2.18, "largest_move_of_a_slab_atom_Å": 0.15, "wavenumbers_cm-1": "175 175 371 524 526 1127", "poses_and_their_eV_above_it_on_the_structures_mesh": [["C to 3 Pt", 0.0], ["C to 3 Pt", 0.1]], "structure_Å": "C1 0.00 0.00 1.22; F2 0.00 0.00 2.54; Pt(s) -1.00 1.34 0.14; Pt(s) 1.67 0.19 0.14; Pt(s) -0.66 -1.54 0.14"}, "run_times": ["a search for a fragment's poses with the learned potential PET-MAD (78 atoms): 137 s on 16 vCPUs (AMD EPYC).", "relaxations with a learned potential, and not DFT (78 atoms): 7 s on one shared H100.", "rev-vdW-DF2 relaxation of a slab, 3 runs (76 to 78 atoms): 62 to 85 s each on 16 vCPUs (AMD EPYC, Intel Xeon).", "rev-vdW-DF2 single point on a slab, with a search for lower electronic states, 3 runs (76 to 78 atoms): 46 to 838 s each on 16 vCPUs (AMD EPYC, Intel Xeon).", "r²SCAN+rVV10 single point on a slab, with a search for lower electronic states, 2 runs (76 to 78 atoms): 208 to 270 s each on 16 vCPUs (AMD EPYC).", "optB88-vdW single point on a slab, with a search for lower electronic states, 2 runs (76 to 78 atoms): 67 to 71 s each on 16 vCPUs (AMD EPYC).", "RPBE single point on a slab, with a search for lower electronic states, 2 runs (76 to 78 atoms): 68 to 78 s each on 16 vCPUs (AMD EPYC).", "rev-vdW-DF2 force constants of an adsorbate by finite differences in the DFT code (78 atoms): 358 s on 16 vCPUs (Intel Xeon)."]}